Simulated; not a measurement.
{"series": "exchange with a surface group, as the face changes (reaction: GeH₄(g) + Cl* → H* + GeH₃Cl(g); crystal: Si; cover of the other sites: Cl)", "what_changes": "the face", "about": "These values are gathered from the members' own records, and the series may have further members that aren't given here. A pair of members is compared in the methods that have both. The methods disagree on it if two put it in opposite orders, each by more than any stated margin, and it's otherwise too close to tell if one is within that margin. Signs are counted likewise. A percentage is null where the mean size is within the margin. Agreement between methods doesn't show that they're right.", "quantities": [{"quantity": "the barrier from the lowest earlier minimum on the surface to the saddle, in eV", "methods_and_checks": ["Plane-wave PAW DFT on slabs in the DFT code, with no zero-point terms. A learned potential proposed the structures, r²SCAN+rVV10 converged them, and any other method is a single point on those. This sort of step hasn't been checked against measurements. Where 17 of our saddles' energies from the gas were set against experiments, mostly for small molecules on silicon and metals, r²SCAN+rVV10 was off by 0.38 eV on average (70% of their mean size), and too low in 16. On the same structures the error was 0.30 eV (55%) in rev-vdW-DF2, 0.28 eV (51%) in RPBE. RPBE has no dispersion term, so can put a state that dispersion binds, as it does a large adsorbed molecule, far too high. The methods' agreement is therefore also counted without it. A value “on a cluster” is a hybrid's on the slab, corrected to the named method on a cluster that is cut from it, and so isn't independent of that hybrid's."], "members": [{"member": "(001)-2×1 with rebonded SB steps, at a surface Si atom that is rebonded to a step", "r²SCAN+rVV10": 1.65, "CCSD(T) on a cluster": 1.84, "HSE06-D3(BJ)": 1.64, "rev-vdW-DF2": 1.5, "RPBE": 1.87, "ωB97M-V": 1.72}, {"member": "(001)-2×1, at a surface Si atom", "r²SCAN+rVV10": 1.62, "CCSD(T) on a cluster": 1.76, "HSE06-D3(BJ)": 1.57, "rev-vdW-DF2": 1.5, "RPBE": 2.07, "ωB97M-V": 1.66}, {"member": "(110), at a surface Si atom", "r²SCAN+rVV10": 2.41, "CCSD(T) on a cluster": 2.53, "HSE06-D3(BJ)": 2.33, "rev-vdW-DF2": 2.25, "RPBE": 2.89, "ωB97M-V": 2.46}, {"member": "(111), at a surface Si atom", "r²SCAN+rVV10": 2.19, "CCSD(T) on a cluster": 2.43, "HSE06-D3(BJ)": 2.13, "rev-vdW-DF2": 2.05, "RPBE": 2.64, "ωB97M-V on a cluster": 2.35}], "agreement": {"margin": 0.03, "all methods but CCSD(T) on a cluster and RPBE and ωB97M-V on a cluster": {"on_each_member's_sign": {"agree": 4, "disagree": 0}, "on_each_pair's_order": {"agree": 5, "disagree": 0, "too_close_to_tell": 1}}, "all methods": {"on_each_member's_sign": {"agree": 4, "disagree": 0}, "on_each_pair's_order": {"agree": 5, "disagree": 1}}, "HSE06-D3(BJ) against r²SCAN+rVV10": {"on_each_member's_sign": {"agree": 4, "disagree": 0}, "on_each_pair's_order": {"agree": 5, "disagree": 0, "too_close_to_tell": 1}, "mean_difference": -0.05, "mean_absolute_difference_as_percent_of_the_mean_size": 2.5, "mean_absolute_difference_in_changes_between_members_as_percent_of_their_mean_size": 7.6}, "rev-vdW-DF2 against r²SCAN+rVV10": {"on_each_member's_sign": {"agree": 4, "disagree": 0}, "on_each_pair's_order": {"agree": 5, "disagree": 0, "too_close_to_tell": 1}, "mean_difference": -0.143, "mean_absolute_difference_as_percent_of_the_mean_size": 7.2, "mean_absolute_difference_in_changes_between_members_as_percent_of_their_mean_size": 4.5}, "ωB97M-V against r²SCAN+rVV10": {"on_each_member's_sign": {"agree": 3, "disagree": 0}, "on_each_pair's_order": {"agree": 2, "disagree": 0, "too_close_to_tell": 1}, "mean_difference": 0.0533, "mean_absolute_difference_as_percent_of_the_mean_size": 2.8, "mean_absolute_difference_in_changes_between_members_as_percent_of_their_mean_size": 3.8}, "CCSD(T) on a cluster against r²SCAN+rVV10": {"on_each_member's_sign": {"agree": 4, "disagree": 0}, "on_each_pair's_order": {"agree": 5, "disagree": 0, "too_close_to_tell": 1}, "mean_difference": 0.172, "mean_absolute_difference_as_percent_of_the_mean_size": 8.8, "mean_absolute_difference_in_changes_between_members_as_percent_of_their_mean_size": 14.1}, "RPBE against r²SCAN+rVV10": {"on_each_member's_sign": {"agree": 4, "disagree": 0}, "on_each_pair's_order": {"agree": 5, "disagree": 0, "too_close_to_tell": 1}, "mean_difference": 0.4, "mean_absolute_difference_as_percent_of_the_mean_size": 20.3, "mean_absolute_difference_in_changes_between_members_as_percent_of_their_mean_size": 26.8}}}, {"quantity": "the largest rise on the whole way from the reactants to the products, any desorption included, in eV", "methods_and_checks": ["Plane-wave PAW DFT on slabs in the DFT code, with no zero-point terms. A learned potential proposed the structures, r²SCAN+rVV10 converged them, and any other method is a single point on those. This sort of step hasn't been checked against measurements. Where 17 of our saddles' energies from the gas were set against experiments, mostly for small molecules on silicon and metals, r²SCAN+rVV10 was off by 0.38 eV on average (70% of their mean size), and too low in 16. On the same structures the error was 0.30 eV (55%) in rev-vdW-DF2, 0.28 eV (51%) in RPBE. RPBE has no dispersion term, so can put a state that dispersion binds, as it does a large adsorbed molecule, far too high. The methods' agreement is therefore also counted without it. A value “on a cluster” is a hybrid's on the slab, corrected to the named method on a cluster that is cut from it, and so isn't independent of that hybrid's."], "members": [{"member": "(001)-2×1 with rebonded SB steps, at a surface Si atom that is rebonded to a step", "r²SCAN+rVV10": 1.65, "CCSD(T) on a cluster": 1.84, "HSE06-D3(BJ)": 1.64, "rev-vdW-DF2": 1.5, "RPBE": 2.13, "ωB97M-V": 1.72}, {"member": "(001)-2×1, at a surface Si atom", "r²SCAN+rVV10": 1.62, "CCSD(T) on a cluster": 1.76, "HSE06-D3(BJ)": 1.57, "rev-vdW-DF2": 1.5, "RPBE": 2.19, "ωB97M-V": 1.66}, {"member": "(110), at a surface Si atom", "r²SCAN+rVV10": 2.41, "CCSD(T) on a cluster": 2.53, "HSE06-D3(BJ)": 2.33, "rev-vdW-DF2": 2.25, "RPBE": 2.98, "ωB97M-V": 2.46}, {"member": "(111), at a surface Si atom", "r²SCAN+rVV10": 2.19, "CCSD(T) on a cluster": 2.43, "HSE06-D3(BJ)": 2.13, "rev-vdW-DF2": 2.05, "RPBE": 2.71, "ωB97M-V on a cluster": 2.35}], "agreement": {"margin": 0.03, "all methods but CCSD(T) on a cluster and RPBE and ωB97M-V on a cluster": {"on_each_member's_sign": {"agree": 4, "disagree": 0}, "on_each_pair's_order": {"agree": 5, "disagree": 0, "too_close_to_tell": 1}}, "all methods": {"on_each_member's_sign": {"agree": 4, "disagree": 0}, "on_each_pair's_order": {"agree": 5, "disagree": 1}}, "HSE06-D3(BJ) against r²SCAN+rVV10": {"on_each_member's_sign": {"agree": 4, "disagree": 0}, "on_each_pair's_order": {"agree": 5, "disagree": 0, "too_close_to_tell": 1}, "mean_difference": -0.05, "mean_absolute_difference_as_percent_of_the_mean_size": 2.5, "mean_absolute_difference_in_changes_between_members_as_percent_of_their_mean_size": 7.6}, "rev-vdW-DF2 against r²SCAN+rVV10": {"on_each_member's_sign": {"agree": 4, "disagree": 0}, "on_each_pair's_order": {"agree": 5, "disagree": 0, "too_close_to_tell": 1}, "mean_difference": -0.143, "mean_absolute_difference_as_percent_of_the_mean_size": 7.2, "mean_absolute_difference_in_changes_between_members_as_percent_of_their_mean_size": 4.5}, "ωB97M-V against r²SCAN+rVV10": {"on_each_member's_sign": {"agree": 3, "disagree": 0}, "on_each_pair's_order": {"agree": 2, "disagree": 0, "too_close_to_tell": 1}, "mean_difference": 0.0533, "mean_absolute_difference_as_percent_of_the_mean_size": 2.8, "mean_absolute_difference_in_changes_between_members_as_percent_of_their_mean_size": 3.8}, "CCSD(T) on a cluster against r²SCAN+rVV10": {"on_each_member's_sign": {"agree": 4, "disagree": 0}, "on_each_pair's_order": {"agree": 5, "disagree": 0, "too_close_to_tell": 1}, "mean_difference": 0.172, "mean_absolute_difference_as_percent_of_the_mean_size": 8.8, "mean_absolute_difference_in_changes_between_members_as_percent_of_their_mean_size": 14.1}, "RPBE against r²SCAN+rVV10": {"on_each_member's_sign": {"agree": 4, "disagree": 0}, "on_each_pair's_order": {"agree": 5, "disagree": 0, "too_close_to_tell": 1}, "mean_difference": 0.535, "mean_absolute_difference_as_percent_of_the_mean_size": 27.2, "mean_absolute_difference_in_changes_between_members_as_percent_of_their_mean_size": 11.0}}}, {"quantity": "the saddle's energy from the gas, in eV", "methods_and_checks": ["Plane-wave PAW DFT on slabs in the DFT code, with no zero-point terms. A learned potential proposed the structures, r²SCAN+rVV10 converged them, and any other method is a single point on those. This sort of step hasn't been checked against measurements. Where 17 of our saddles' energies from the gas were set against experiments, mostly for small molecules on silicon and metals, r²SCAN+rVV10 was off by 0.38 eV on average (70% of their mean size), and too low in 16. On the same structures the error was 0.30 eV (55%) in rev-vdW-DF2, 0.28 eV (51%) in RPBE. RPBE has no dispersion term, so can put a state that dispersion binds, as it does a large adsorbed molecule, far too high. The methods' agreement is therefore also counted without it. A value “on a cluster” is a hybrid's on the slab, corrected to the named method on a cluster that is cut from it, and so isn't independent of that hybrid's."], "members": [{"member": "(001)-2×1 with rebonded SB steps, at a surface Si atom that is rebonded to a step", "r²SCAN+rVV10": 1.4, "CCSD(T) on a cluster": 1.51, "HSE06-D3(BJ)": 1.31, "rev-vdW-DF2": 1.28, "RPBE": 2.13, "ωB97M-V": 1.38}, {"member": "(001)-2×1, at a surface Si atom", "r²SCAN+rVV10": 1.51, "CCSD(T) on a cluster": 1.63, "HSE06-D3(BJ)": 1.41, "rev-vdW-DF2": 1.39, "RPBE": 2.19, "ωB97M-V": 1.52}, {"member": "(110), at a surface Si atom", "r²SCAN+rVV10": 2.24, "CCSD(T) on a cluster": 2.34, "HSE06-D3(BJ)": 2.12, "rev-vdW-DF2": 2.08, "RPBE": 2.98, "ωB97M-V": 2.26}, {"member": "(111), at a surface Si atom", "r²SCAN+rVV10": 2.05, "CCSD(T) on a cluster": 2.25, "HSE06-D3(BJ)": 1.94, "rev-vdW-DF2": 1.91, "RPBE": 2.71, "ωB97M-V on a cluster": 2.18}], "agreement": {"margin": 0.03, "all methods but CCSD(T) on a cluster and RPBE and ωB97M-V on a cluster": {"on_each_member's_sign": {"agree": 4, "disagree": 0}, "on_each_pair's_order": {"agree": 6, "disagree": 0}}, "all methods": {"on_each_member's_sign": {"agree": 4, "disagree": 0}, "on_each_pair's_order": {"agree": 6, "disagree": 0}}, "HSE06-D3(BJ) against r²SCAN+rVV10": {"on_each_member's_sign": {"agree": 4, "disagree": 0}, "on_each_pair's_order": {"agree": 6, "disagree": 0}, "mean_difference": -0.105, "mean_absolute_difference_as_percent_of_the_mean_size": 5.8, "mean_absolute_difference_in_changes_between_members_as_percent_of_their_mean_size": 3.3}, "rev-vdW-DF2 against r²SCAN+rVV10": {"on_each_member's_sign": {"agree": 4, "disagree": 0}, "on_each_pair's_order": {"agree": 6, "disagree": 0}, "mean_difference": -0.135, "mean_absolute_difference_as_percent_of_the_mean_size": 7.5, "mean_absolute_difference_in_changes_between_members_as_percent_of_their_mean_size": 4.6}, "ωB97M-V against r²SCAN+rVV10": {"on_each_member's_sign": {"agree": 3, "disagree": 0}, "on_each_pair's_order": {"agree": 3, "disagree": 0}, "mean_difference": 0.00333, "mean_absolute_difference_as_percent_of_the_mean_size": 1.0, "mean_absolute_difference_in_changes_between_members_as_percent_of_their_mean_size": 4.8}, "CCSD(T) on a cluster against r²SCAN+rVV10": {"on_each_member's_sign": {"agree": 4, "disagree": 0}, "on_each_pair's_order": {"agree": 6, "disagree": 0}, "mean_difference": 0.132, "mean_absolute_difference_as_percent_of_the_mean_size": 7.4, "mean_absolute_difference_in_changes_between_members_as_percent_of_their_mean_size": 10.1}, "RPBE against r²SCAN+rVV10": {"on_each_member's_sign": {"agree": 4, "disagree": 0}, "on_each_pair's_order": {"agree": 6, "disagree": 0}, "mean_difference": 0.702, "mean_absolute_difference_as_percent_of_the_mean_size": 39.0, "mean_absolute_difference_in_changes_between_members_as_percent_of_their_mean_size": 9.5}}}, {"quantity": "the adsorption energy, in eV", "methods_and_checks": ["Plane-wave PAW DFT on slabs in the DFT code, with no zero-point terms. A learned potential proposed the structures, r²SCAN+rVV10 converged them, and any other method is a single point on those. This sort of step hasn't been checked against measurements. Where 17 of our saddles' energies from the gas were set against experiments, mostly for small molecules on silicon and metals, r²SCAN+rVV10 was off by 0.38 eV on average (70% of their mean size), and too low in 16. On the same structures the error was 0.30 eV (55%) in rev-vdW-DF2, 0.28 eV (51%) in RPBE. RPBE has no dispersion term, so can put a state that dispersion binds, as it does a large adsorbed molecule, far too high. The methods' agreement is therefore also counted without it. A value “on a cluster” is a hybrid's on the slab, corrected to the named method on a cluster that is cut from it, and so isn't independent of that hybrid's."], "members": [{"member": "(001)-2×1 with rebonded SB steps, at a surface Si atom that is rebonded to a step", "r²SCAN+rVV10": -0.25, "CCSD(T) on a cluster": -0.33, "HSE06-D3(BJ)": -0.32, "rev-vdW-DF2": -0.23, "RPBE": 0.26, "ωB97M-V": -0.34}, {"member": "(001)-2×1, at a surface Si atom", "r²SCAN+rVV10": -0.11, "CCSD(T) on a cluster": -0.14, "HSE06-D3(BJ)": -0.17, "rev-vdW-DF2": -0.11, "RPBE": 0.12, "ωB97M-V": -0.14}, {"member": "(110), at a surface Si atom", "r²SCAN+rVV10": -0.16, "CCSD(T) on a cluster": -0.2, "HSE06-D3(BJ)": -0.22, "rev-vdW-DF2": -0.16, "RPBE": 0.09, "ωB97M-V": -0.2}, {"member": "(111), at a surface Si atom", "r²SCAN+rVV10": -0.14, "CCSD(T) on a cluster": -0.18, "HSE06-D3(BJ)": -0.19, "rev-vdW-DF2": -0.14, "RPBE": 0.07, "ωB97M-V on a cluster": -0.18}], "agreement": {"margin": 0.03, "all methods but CCSD(T) on a cluster and RPBE and ωB97M-V on a cluster": {"on_each_member's_sign": {"agree": 4, "disagree": 0}, "on_each_pair's_order": {"agree": 4, "disagree": 0, "too_close_to_tell": 2}}, "all methods": {"on_each_member's_sign": {"agree": 0, "disagree": 4}, "on_each_pair's_order": {"agree": 0, "disagree": 3, "too_close_to_tell": 3}}, "HSE06-D3(BJ) against r²SCAN+rVV10": {"on_each_member's_sign": {"agree": 4, "disagree": 0}, "on_each_pair's_order": {"agree": 4, "disagree": 0, "too_close_to_tell": 2}, "mean_difference": -0.06, "mean_absolute_difference_as_percent_of_the_mean_size": 36.4, "mean_absolute_difference_in_changes_between_members_as_percent_of_their_mean_size": 13.6}, "rev-vdW-DF2 against r²SCAN+rVV10": {"on_each_member's_sign": {"agree": 4, "disagree": 0}, "on_each_pair's_order": {"agree": 4, "disagree": 0, "too_close_to_tell": 2}, "mean_difference": 0.005, "mean_absolute_difference_as_percent_of_the_mean_size": 3.0, "mean_absolute_difference_in_changes_between_members_as_percent_of_their_mean_size": 13.6}, "ωB97M-V against r²SCAN+rVV10": {"on_each_member's_sign": {"agree": 3, "disagree": 0}, "on_each_pair's_order": {"agree": 3, "disagree": 0}, "mean_difference": -0.0533, "mean_absolute_difference_as_percent_of_the_mean_size": 30.8, "mean_absolute_difference_in_changes_between_members_as_percent_of_their_mean_size": 42.9}, "CCSD(T) on a cluster against r²SCAN+rVV10": {"on_each_member's_sign": {"agree": 4, "disagree": 0}, "on_each_pair's_order": {"agree": 4, "disagree": 0, "too_close_to_tell": 2}, "mean_difference": -0.0475, "mean_absolute_difference_as_percent_of_the_mean_size": 28.8, "mean_absolute_difference_in_changes_between_members_as_percent_of_their_mean_size": 34.1}, "RPBE against r²SCAN+rVV10": {"on_each_member's_sign": {"agree": 0, "disagree": 4}, "on_each_pair's_order": {"agree": 0, "disagree": 3, "too_close_to_tell": 3}, "mean_difference": 0.3, "mean_absolute_difference_as_percent_of_the_mean_size": 181.8, "mean_absolute_difference_in_changes_between_members_as_percent_of_their_mean_size": 209.1}}}, {"quantity": "the reaction energy, in eV", "methods_and_checks": ["Plane-wave PAW DFT on slabs in the DFT code, with no zero-point terms. A learned potential proposed the structures, r²SCAN+rVV10 converged them, and any other method is a single point on those. This sort of step hasn't been checked against measurements. Where 17 of our saddles' energies from the gas were set against experiments, mostly for small molecules on silicon and metals, r²SCAN+rVV10 was off by 0.38 eV on average (70% of their mean size), and too low in 16. On the same structures the error was 0.30 eV (55%) in rev-vdW-DF2, 0.28 eV (51%) in RPBE. RPBE has no dispersion term, so can put a state that dispersion binds, as it does a large adsorbed molecule, far too high. The methods' agreement is therefore also counted without it. A value “on a cluster” is a hybrid's on the slab, corrected to the named method on a cluster that is cut from it, and so isn't independent of that hybrid's."], "members": [{"member": "(001)-2×1 with rebonded SB steps, at a surface Si atom that is rebonded to a step", "r²SCAN+rVV10": 0.24, "CCSD(T) on a cluster": 0.23, "HSE06-D3(BJ)": 0.26, "rev-vdW-DF2": 0.25, "RPBE": 0.08, "ωB97M-V": 0.22}, {"member": "(001)-2×1, at a surface Si atom", "r²SCAN+rVV10": 0.25, "CCSD(T) on a cluster": 0.24, "HSE06-D3(BJ)": 0.28, "rev-vdW-DF2": 0.24, "RPBE": 0.03, "ωB97M-V": 0.24}, {"member": "(110), at a surface Si atom", "r²SCAN+rVV10": -0.19, "CCSD(T) on a cluster": -0.18, "HSE06-D3(BJ)": -0.16, "rev-vdW-DF2": -0.23, "RPBE": -0.61, "ωB97M-V": -0.18}, {"member": "(111), at a surface Si atom", "r²SCAN+rVV10": 0.22, "CCSD(T) on a cluster": 0.25, "HSE06-D3(BJ)": 0.24, "rev-vdW-DF2": 0.21, "RPBE": -0.07, "ωB97M-V on a cluster": 0.24}], "agreement": {"margin": 0.03, "all methods but CCSD(T) on a cluster and RPBE and ωB97M-V on a cluster": {"on_each_member's_sign": {"agree": 4, "disagree": 0}, "on_each_pair's_order": {"agree": 3, "disagree": 0, "too_close_to_tell": 3}}, "all methods": {"on_each_member's_sign": {"agree": 2, "disagree": 1, "too_close_to_tell": 1}, "on_each_pair's_order": {"agree": 3, "disagree": 0, "too_close_to_tell": 3}}, "HSE06-D3(BJ) against r²SCAN+rVV10": {"on_each_member's_sign": {"agree": 4, "disagree": 0}, "on_each_pair's_order": {"agree": 3, "disagree": 0, "too_close_to_tell": 3}, "mean_difference": 0.025, "mean_absolute_difference_as_percent_of_the_mean_size": 11.1, "mean_absolute_difference_in_changes_between_members_as_percent_of_their_mean_size": 3.0}, "rev-vdW-DF2 against r²SCAN+rVV10": {"on_each_member's_sign": {"agree": 4, "disagree": 0}, "on_each_pair's_order": {"agree": 3, "disagree": 0, "too_close_to_tell": 3}, "mean_difference": -0.0125, "mean_absolute_difference_as_percent_of_the_mean_size": 7.8, "mean_absolute_difference_in_changes_between_members_as_percent_of_their_mean_size": 11.2}, "ωB97M-V against r²SCAN+rVV10": {"on_each_member's_sign": {"agree": 3, "disagree": 0}, "on_each_pair's_order": {"agree": 2, "disagree": 0, "too_close_to_tell": 1}, "mean_difference": -0.00667, "mean_absolute_difference_as_percent_of_the_mean_size": 5.9, "mean_absolute_difference_in_changes_between_members_as_percent_of_their_mean_size": 6.8}, "CCSD(T) on a cluster against r²SCAN+rVV10": {"on_each_member's_sign": {"agree": 4, "disagree": 0}, "on_each_pair's_order": {"agree": 3, "disagree": 0, "too_close_to_tell": 3}, "mean_difference": 0.005, "mean_absolute_difference_as_percent_of_the_mean_size": 6.7, "mean_absolute_difference_in_changes_between_members_as_percent_of_their_mean_size": 10.4}, "RPBE against r²SCAN+rVV10": {"on_each_member's_sign": {"agree": 2, "disagree": 1, "too_close_to_tell": 1}, "on_each_pair's_order": {"agree": 3, "disagree": 0, "too_close_to_tell": 3}, "mean_difference": -0.273, "mean_absolute_difference_as_percent_of_the_mean_size": 121.1, "mean_absolute_difference_in_changes_between_members_as_percent_of_their_mean_size": 63.4}}}]}